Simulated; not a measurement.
{"step": "Mo(N(CH3)2)4(NH3)* → Mo(N(CH3)2)3(NH3)* + N(CH3)2*", "face": "β-Mo₂N(001)", "about": "Part of a network of reactions for the thermal atomic layer deposition of Mo2N on itself. The slab was cut from the crystal at rev-vdW-DF2's lattice (a = 4.244, c = 7.987 Å), and is 10.3 Å thick, with its lowest 67% of atoms held and Mo and N outermost. In rev-vdW-DF2 it had the lowest surface energy of 12 endings with the film's own formula, of 8 low-index faces that aren't polar, each in its smallest cell. In rev-vdW-DF2's tests of this slab with Cl, CO and an adatom, a finer k-mesh than the energies' moved an energy of adsorption by up to 0.03 eV (1.3%), a wider cell (where the site was the same) by 0.01 eV (0.4%), and more held layers by 0.01 eV (0.6%), where the percentages are of those energies' mean size. In rev-vdW-DF2 3.5% of the bulk crystal's phonon modes are imaginary, down to 125i cm⁻¹, so it may distort, though this slab didn't. By that functional's static energies this ending would take up more N wherever the film is stable, so a lone fragment here binds to a face that would probably be partly covered. Vibrations are taken on a rigid slab, so by the reduced mass the stretch of a bond to one of its N, other than H's, can be a quarter or more too low. The film is taken to be this form of the crystal, though it may grow in another, or be amorphous.", "method": "Plane-wave PAW DFT in our DFT code. rev-vdW-DF2 made the structures and vibrations, from starts that learned potentials proposed, and r²SCAN+rVV10, optB88-vdW and RPBE are single points on those structures. optB88-vdW is close kin to rev-vdW-DF2, so their agreement shows little, and RPBE has no dispersion, so it binds large fragments too weakly. A star marks what is adsorbed. Each fragment is alone in its cell on a clean face, where a film that grows is crowded and rough. Energies are electronic, with no zero-point energy unless they say so. The slab is Mo108N54, with its lowest 108 atoms held, in a cell of 1.62 nm² by 30 Å, with a dipole correction. Its k-mesh is 2×2 shifted for structures and 2×2 shifted for energies, which are extrapolated from a Gaussian smearing of 0.2 eV. Each energy had a search for lower electronic states. rev-vdW-DF2's also tested for a magnet, and the other methods have spin only where it found one. Wavenumbers are with the slab held still, so by the reduced mass the stretch of a bond to one of its atoms is too low, by up to about half where that atom is much the lighter. Reactants and products are each at their lowest found, and apart, from runs that aren't among those timed here. Atoms count as bonded within 1.22 times the sum of their covalent radii plus 0.1 Å, and hollows of different stacking aren't told apart.", "search": "The learned potential PET-MAD began 54 scans and 120 guesses with the bonds half made, and refined the lowest, which it also tried at 72 other places. Another learned potential climbed from 32 copies of the lowest tops. DFT tried 3 of the lowest paths, and a lower one may exist. Moves between sites and conformers are taken to be faster than the step. One calculator jumped between all these structures, which is the likely cause of any warning on its trajectory's energy. This is a second and harder search, whose top is given in place of the first one's.", "known_errors": ["Against 15 barriers of small molecules on Ru, Rh, Ir and NiAl, derived from measurements (three are those of functionals that match molecular beams, one of them RPBE), the mean absolute error was 0.41 eV (46% of the mean size) in rev-vdW-DF2, 0.50 (55%) in r²SCAN+rVV10, 0.35 (39%) in optB88-vdW and 0.16 (18%) in RPBE. On average rev-vdW-DF2 put the 7 from the gas 0.56 eV (77%) too low, the 5 splittings on the surface 0.29 eV (31%) too low and the 3 recombinations 0.28 eV (22%) too high. In rev-vdW-DF2, 29 differences between them of over 0.2 eV (0.87 on average) were 58% off, and 86% had the right sign. So rev-vdW-DF2 missed our pass mark (0.2 eV and 25%, with differences under 50% off and 85% right in sign). RPBE met it. Trends between faces are barely tested. No measured case had a halogen, a precursor or a large ligand, or was on Mo or a silicide.", "In all 26 whole reactions that were checked against tabulated enthalpies (of metal halides, carbonyls and RuO₄), all four methods put the way from the gaseous precursor to the film too far uphill, by a mean 1.6 to 1.9 eV a molecule (47% to 57% of the mean size). Their spread doesn't show this error, and how it's shared among the steps is unknown.", "A random 162 steps were searched again on PET-MAD alone, about three times as hard and from another seed. In rev-vdW-DF2 its top was over 0.1 eV lower (about 14% of a typical barrier) in 24, and that much higher in 11. Only 10 of the lower ones were converged saddles that lead to the products, and those were at most 0.5 eV lower.", "As a test of the program alone, VASP made r²SCAN+rVV10 single points on the same structures for 1099 steps of smaller fragments without spin. Its barriers differed from our DFT code's by a mean 0.004 eV (0.6% of their mean size), and by at most 0.03."], "outcome": "The top is a saddle that was converged on DFT's forces, with a negative curvature along its mode. DFT relaxations from its two sides gave the structures before and after it. Those could stop at 0.05 eV/Å, so either may be a shelf and no true minimum.", "top_above_the_reactants_eV": {"rev-vdW-DF2": 0.32, "r²SCAN+rVV10": 0.54, "optB88-vdW": 0.37, "RPBE": 0.67, "range": "0.35 eV, 74% of their mean size (0.22 eV without RPBE)"}, "reaction_energy_eV": {"rev-vdW-DF2": -1.37, "r²SCAN+rVV10": -1.06, "optB88-vdW": -1.34, "RPBE": -1.36, "range": "0.31 eV, 24% of their mean size (0.31 eV without RPBE)", "signs": "agree"}, "rates": {"about": "By transition-state theory, at kT/h over the highest in free energy of the top and the two sides, with no tunnelling, diffusion or count of equivalent paths. Where two fragments meet, a constant is per site, and is to be multiplied by both coverages. The adsorbate's atoms vibrate harmonically on a rigid slab, with imaginary modes and those under 50 cm⁻¹ raised to that, which understates the entropy of what is loosely bound.", "°C": [200, 300, 400], "forward": {"rev-vdW-DF2_zero_point_change_to_the_top_eV": -0.05, "rev-vdW-DF2_prefactor_over_the_top_at_300_°C_per_s": "4.5e+12", "log10_rate_constant_per_s": {"rev-vdW-DF2": [9.8, 10.3, 10.7], "r²SCAN+rVV10": [7.5, 8.4, 9.1], "optB88-vdW": [9.3, 9.9, 10.3], "RPBE": [6.1, 7.3, 8.1], "range": [3.7, 3.0, 2.6], "range_without_RPBE": [2.3, 1.9, 1.6]}}, "backward": {"rev-vdW-DF2_zero_point_change_to_the_top_eV": 0.0, "rev-vdW-DF2_prefactor_over_the_top_at_300_°C_per_s": "1.2e+12", "log10_rate_constant_per_s": {"rev-vdW-DF2": [-5.9, -2.8, -0.6], "r²SCAN+rVV10": [-4.9, -2.0, 0.1], "optB88-vdW": [-6.1, -2.9, -0.7], "RPBE": [-9.5, -5.7, -3.1], "range": [4.6, 3.7, 3.2], "range_without_RPBE": [1.2, 0.9, 0.8]}}}, "in_rev-vdW-DF2": {"apart": {"Mo(N(CH3)2)4(NH3)*": "Mo to 4 Mo; N to 1 Mo (×3)", "Mo(N(CH3)2)3(NH3)*": "Mo to 4 Mo; N to 1 Mo (×3)", "N(CH3)2*": "N to 2 Mo"}, "along_the_path": {"before": {"eV_against_the_top_on_the_structures_mesh": -0.14, "parting_Mo1–N6_Å": 2.39, "bonded": "Mo to 4 Mo; N to 1 Mo (×4)"}, "top": {"eV_against_the_top_on_the_structures_mesh": 0.0, "parting_Mo1–N6_Å": 2.96, "bonded": "Mo to 4 Mo; N to 1 Mo (×4); C to 1 Mo; H to 1 Mo"}, "after": {"eV_against_the_top_on_the_structures_mesh": -0.19, "parting_Mo1–N6_Å": 3.62, "bonded": "Mo to 4 Mo; N to 1 Mo (×4); C to 1 Mo; H to 1 Mo"}}, "at_the_top": {"bonds_to_the_slab_Å": {"Mo1–Mo(s)": [2.66, 2.8, 2.8, 3.05], "N6–Mo(s)": [2.16], "C7–Mo(s)": [2.62], "H8–Mo(s)": [2.06], "N15–Mo(s)": [2.18], "N24–Mo(s)": [2.18], "N33–Mo(s)": [2.18]}, "own_bonds_Å": {"C2–N6": 1.45, "N6–C7": 1.45, "Mo1–N15": 2.32, "C11–N15": 1.46, "N15–C16": 1.48, "Mo1–N24": 2.36, "C20–N24": 1.46, "N24–C25": 1.48, "Mo1–N33": 2.38, "C29–N33": 1.48, "N33–C34": 1.47, "Mo1–N38": 2.28}, "bader_charge_e": -1.19, "bader_charges_e": {"Mo1": 0.99, "C2": 0.33, "N6": -1.06, "C7": 0.25, "C11": 0.3, "N15": -1.04, "C16": 0.25, "C20": 0.31, "N24": -1.07, "C25": 0.27, "C29": 0.27, "N33": -1.07, "C34": 0.29, "N38": -1.03}, "work_function_eV": {"clean": 4.16, "with_it": 2.76}, "d_band_centre_of_the_bonded_atoms_when_clean_eV": -0.32, "largest_move_of_a_slab_atom_Å": 0.2, "wavenumbers_cm-1": "63i 61 84 93 93 99 108 118 140 148 157 157 163 165 180 199 201 219 229 233 242 249 255 266 270 272 301 302 311 342 353 368 395 398 407 425 488 494 523 530 534 551 570 575 612 872 884 889 898 968 984 987 989 1045 1053 1058 1060 1069 1079 1083 1088 1099 1100 1106 1109 1147 1152 1157 1165 1169 1325 1337 1347 1349 1369 1371 1376 1380 1388 1388 1397 1414 1419 1422 1424 1431 1435 1438 1439 1444 1484 1488 1527 1551 1591 1596 2575 2733 2735 2745 2758 2768 2774 2783 2794 2812 2815 2830 2836 2838 2841 2847 2849 2855 2857 3052 3112 3135 3234 3272 3334 3435 3445", "structure_Å": "Mo1 0.00 0.00 1.74; C2 3.09 -0.69 3.00; H3 3.24 -0.17 3.98; H4 3.98 -1.35 2.86; H5 2.20 -1.31 3.09; N6 2.94 0.28 1.93; C7 4.01 1.24 2.15; H8 3.82 2.26 1.69; H9 4.12 1.53 3.22; H10 5.00 0.82 1.85; C11 -2.79 1.00 2.71; H12 -2.97 0.75 3.78; H13 -2.09 1.82 2.66; H14 -3.78 1.35 2.31; N15 -2.30 -0.16 1.97; C16 -3.34 -1.16 2.29; H17 -3.23 -2.15 1.77; H18 -3.36 -1.43 3.36; H19 -4.33 -0.73 2.04; C20 -0.80 -2.98 2.65; H21 -0.66 -3.02 3.76; H22 -1.73 -2.48 2.45; H23 -0.90 -4.05 2.33; N24 0.32 -2.33 1.99; C25 1.45 -3.19 2.39; H26 1.24 -4.23 2.03; H27 1.55 -3.27 3.49; H28 2.42 -2.88 1.99; C29 -0.86 3.47 2.32; H30 -1.84 3.42 1.79; H31 -1.12 3.49 3.41; H32 -0.37 4.44 2.09; N33 0.06 2.37 1.99; C34 1.25 2.70 2.80; H35 0.96 2.86 3.86; H36 1.98 1.90 2.73; H37 1.71 3.66 2.45; N38 -0.02 0.01 4.01; H39 0.91 0.16 4.41; H40 -0.37 -0.89 4.37; H41 -0.63 0.75 4.37; Mo(s) 2.40 0.03 -0.15; Mo(s) -1.87 0.00 -0.16; Mo(s) 0.27 -2.04 -0.17; Mo(s) 0.22 2.05 -0.16; Mo(s) 4.50 2.16 -0.26"}}, "notes": ["Whatever has over nine atoms other than H is in a wider cell than the rest. Each energy is taken against its own cell's clean slab."], "doubts": ["Some of these results are doubtful; see the notes after them."], "notes_on_the_results": {"doubts": ["Mo(N(CH3)2)4(NH3)* has a moment in r²SCAN+rVV10 that differs from rev-vdW-DF2's by over 2 μB, so that energy may include the slab's own magnetism."]}, "run_times": ["a search for a fragment's poses with the learned potential PET-MAD (203 atoms): 15,289 s on 16 vCPUs (AMD EPYC 9755).", "a search for a step's saddles with the learned potential PET-MAD (203 atoms): 6,427 s on 16 vCPUs (Intel Xeon 6975P-C).", "rev-vdW-DF2 search for a saddle and its ends in our DFT code, with the learned potential PET-MAD choosing the steps, 2 runs (203 atoms): 7,856 to 8,123 s each on 16 vCPUs (AMD EPYC 9755).", "rev-vdW-DF2 relaxation of a slab in our DFT code (162 atoms): 446 s on 16 vCPUs (Intel Xeon).", "rev-vdW-DF2 single point on a slab in our DFT code, with a search for lower electronic states, 3 runs (162 to 203 atoms): 199 to 1,813 s each on 16 vCPUs (AMD EPYC, AMD EPYC 9755, Intel Xeon).", "r²SCAN+rVV10 single point on a slab in our DFT code, with a search for lower electronic states, 2 runs (162 to 203 atoms): 519 to 817 s each on 16 vCPUs (AMD EPYC 9755, Intel Xeon).", "optB88-vdW single point on a slab in our DFT code, with a search for lower electronic states, 2 runs (162 to 203 atoms): 121 to 293 s each on 16 vCPUs (AMD EPYC, AMD EPYC 9755).", "RPBE single point on a slab in our DFT code, with a search for lower electronic states, 2 runs (162 to 203 atoms): 101 to 159 s each on 16 vCPUs (AMD EPYC 9755, Intel Xeon).", "searches for saddles and their ends with a learned potential, and not DFT (203 atoms): 35 s on one shared H100.", "rev-vdW-DF2 force constants of an adsorbate by finite differences in our DFT code, 7 runs (203 atoms): 3,546 to 4,810 s each on 16 vCPUs (AMD EPYC 9755, Intel Xeon 6975P-C)."]}